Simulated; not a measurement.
{"step": "BBB* → B2* + B*", "face": "CoAl(110)", "about": "Part of a survey of atoms and small clusters of C, B, Si and P, some with N or O, which a precursor or co-reactant might leave in the thermal atomic layer deposition of CoAl on itself. The slab was cut from the crystal at rev-vdW-DF2's lattice (a = 2.839 Å), and is 6.2 Å thick, with its lowest 50% of atoms held and Al and Co outermost. It's the face that NiAl and RhAl have lowest in rev-vdW-DF2, and its surface energy is 5% above that of CoAl's own lowest, (210), at the middle of the film's range of chemical potentials. In rev-vdW-DF2's tests of this slab with Cl, CO and an adatom, a finer k-mesh than the energies' moved an energy of adsorption by up to 0.02 eV (0.8%), a wider cell (where the site was the same) by 0.006 eV (0.3%), and more held layers by 0.04 eV (1.9%), where the percentages are of those energies' mean size. The clean slab has no moment in rev-vdW-DF2, but r²SCAN+rVV10 has a magnetic state that is 41 meV an atom lower, which isn't used.", "method": "Plane-wave PAW DFT in our DFT code. rev-vdW-DF2 made the structures and vibrations, from starts that learned potentials proposed, and r²SCAN+rVV10, optB88-vdW and RPBE are single points on those structures. optB88-vdW is close kin to rev-vdW-DF2, so their agreement shows little, and RPBE has no dispersion, so it binds large fragments too weakly. A star marks what is adsorbed. Each fragment is alone in its cell on a clean face, where a film that grows is crowded and rough. Energies are electronic, with no zero-point energy unless they say so. The slab is Al32Co32, with its lowest 32 atoms held, in a cell of 0.91 nm² by 20 Å, with a dipole correction. Its k-mesh is 2×2 shifted for structures and 3×3 shifted for energies, which are extrapolated from a Gaussian smearing of 0.2 eV. Each energy had a search for lower electronic states. rev-vdW-DF2's also tested for a magnet, and the other methods have spin only where it found one. Wavenumbers are with the slab held still, so by the reduced mass the stretch of a bond to one of its atoms is too low, by up to about half where that atom is much the lighter. Reactants and products are each at their lowest found, and apart, from runs that aren't among those timed here. Atoms count as bonded within 1.22 times the sum of their covalent radii plus 0.1 Å, and hollows of different stacking aren't told apart.", "search": "The learned potential PET-MAD began 18 scans and 40 guesses with the bonds half made, and refined the lowest, which it also tried at 24 other places. Another learned potential climbed from 32 copies of the lowest tops. DFT tried 3 of the lowest paths, and a lower one may exist. Moves between sites and conformers are taken to be faster than the step. One calculator jumped between all these structures, which is the likely cause of any warning on its trajectory's energy.", "known_errors": ["Against 15 barriers of small molecules on Ru, Rh, Ir and NiAl, derived from measurements (three are those of functionals that match molecular beams, one of them RPBE), the mean absolute error was 0.41 eV (46% of the mean size) in rev-vdW-DF2, 0.50 (55%) in r²SCAN+rVV10, 0.35 (39%) in optB88-vdW and 0.16 (18%) in RPBE. On average rev-vdW-DF2 put the 7 from the gas 0.56 eV (77%) too low, the 5 splittings on the surface 0.29 eV (31%) too low and the 3 recombinations 0.28 eV (22%) too high. In rev-vdW-DF2, 29 differences between them of over 0.2 eV (0.87 on average) were 58% off, and 86% had the right sign. So rev-vdW-DF2 missed our pass mark (0.2 eV and 25%, with differences under 50% off and 85% right in sign). RPBE met it. Trends between faces are barely tested. No measured case had a halogen, a precursor or a large ligand, or was on Mo or a silicide.", "No measured case had B, Si, P, a bare cluster or a C–C scission, and the error in an energy of formation grows with each atom.", "A random 162 steps were searched again on PET-MAD alone, about three times as hard and from another seed. In rev-vdW-DF2 its top was over 0.1 eV lower (about 14% of a typical barrier) in 24, and that much higher in 11. Only 10 of the lower ones were converged saddles that lead to the products, and those were at most 0.5 eV lower.", "As a test of the program alone, VASP made r²SCAN+rVV10 single points on the same structures for 1099 steps of smaller fragments without spin. Its barriers differed from our DFT code's by a mean 0.004 eV (0.6% of their mean size), and by at most 0.03."], "outcome": "The top is a saddle that was converged on DFT's forces, with a negative curvature along its mode. DFT relaxations from its two sides gave the structures before and after it. Those could stop at 0.05 eV/Å, so either may be a shelf and no true minimum.", "top_above_the_reactants_eV": {"rev-vdW-DF2": 1.13, "r²SCAN+rVV10": 1.15, "optB88-vdW": 1.18, "RPBE": 1.24, "range": "0.11 eV, 9% of their mean size (0.05 eV without RPBE)"}, "reaction_energy_eV": {"rev-vdW-DF2": 0.59, "r²SCAN+rVV10": 0.73, "optB88-vdW": 0.63, "RPBE": 0.92, "range": "0.33 eV, 46% of their mean size (0.14 eV without RPBE)", "signs": "agree"}, "rates": {"about": "By transition-state theory, at kT/h over the highest in free energy of the top and the two sides, with no tunnelling, diffusion or count of equivalent paths. Where two fragments meet, a constant is per site, and is to be multiplied by both coverages. The adsorbate's atoms vibrate harmonically on a rigid slab, with imaginary modes and those under 50 cm⁻¹ raised to that, which understates the entropy of what is loosely bound.", "°C": [200, 300, 400], "forward": {"rev-vdW-DF2_zero_point_change_to_the_top_eV": -0.03, "rev-vdW-DF2_prefactor_over_the_top_at_300_°C_per_s": "3.0e+12", "log10_rate_constant_per_s": {"rev-vdW-DF2": [0.7, 2.8, 4.3], "r²SCAN+rVV10": [0.6, 2.7, 4.1], "optB88-vdW": [0.2, 2.4, 3.9], "RPBE": [-0.4, 1.9, 3.5], "range": [1.1, 0.9, 0.8], "range_without_RPBE": [0.5, 0.4, 0.4]}}, "backward": {"rev-vdW-DF2_zero_point_change_to_the_top_eV": -0.03, "rev-vdW-DF2_prefactor_over_the_top_at_300_°C_per_s": "6.3e+12", "log10_rate_constant_per_s": {"rev-vdW-DF2": [7.3, 8.3, 9.0], "r²SCAN+rVV10": [8.6, 9.3, 9.9], "optB88-vdW": [7.1, 8.2, 8.9], "RPBE": [9.7, 10.2, 10.6], "range": [2.6, 2.0, 1.7], "range_without_RPBE": [1.5, 1.1, 1.0]}}}, "in_rev-vdW-DF2": {"apart": {"BBB*": "B to 2 Al and 2 Co (×2); B to 1 Co", "B*": "B to 2 Al and 2 Co", "B2*": "B to 2 Al and 3 Co; B to 3 Al and 2 Co"}, "along_the_path": {"before": {"eV_against_the_top_on_the_structures_mesh": -0.33, "parting_B2–B3_Å": 1.74, "bonded": "B to 1 Al and 2 Co (×2); B to 2 Al and 2 Co"}, "top": {"eV_against_the_top_on_the_structures_mesh": 0.0, "parting_B2–B3_Å": 2.88, "bonded": "B to 1 Al and 2 Co; B to 2 Al and 1 Co; B to 2 Al and 2 Co"}, "after": {"eV_against_the_top_on_the_structures_mesh": -0.09, "parting_B2–B3_Å": 3.46, "bonded": "B to 2 Al and 2 Co (×2); B to 2 Al and 1 Co"}}, "at_the_top": {"bonds_to_the_slab_Å": {"B1–Co(s)": [1.92, 1.98], "B1–Al(s)": [2.13], "B2–Co(s)": [1.99], "B2–Al(s)": [2.12, 2.12], "B3–Co(s)": [1.82, 1.85], "B3–Al(s)": [2.3, 2.31]}, "own_bonds_Å": {"B1–B2": 1.65}, "bader_charge_e": -1.77, "bader_charges_e": {"B1": -0.4, "B2": -0.92, "B3": -0.45}, "work_function_eV": {"clean": 5.0, "with_it": 5.09}, "d_band_centre_of_the_bonded_atoms_when_clean_eV": -0.72, "largest_move_of_a_slab_atom_Å": 0.33, "wavenumbers_cm-1": "252 343 425 446 500 538 571 589 905", "structure_Å": "B1 0.00 0.00 1.13; B2 -0.15 1.64 1.15; B3 -3.01 1.93 1.05; Al(s) -1.50 0.73 -0.21; Co(s) -0.42 -1.41 -0.11; Co(s) 1.18 0.94 -0.15; Al(s) 0.44 3.34 0.03; Al(s) -4.60 3.24 0.02; Co(s) -2.02 3.07 -0.01; Co(s) -3.83 0.87 -0.18"}}, "doubts": ["Some of these results are doubtful; see the notes after them."], "notes_on_the_results": {"doubts": ["B2* moves an atom of the slab by 1.26 Å, so it doesn't simply lie on the face as that was cut.", "On a rigid slab the saddle has no imaginary mode, so its lowest one is left out of the rates."]}, "run_times": ["a search for a fragment's poses with the learned potential PET-MAD (67 atoms): 189 s on 16 vCPUs (AMD EPYC).", "a search for a step's saddles with the learned potential PET-MAD (67 atoms): 976 s on 16 vCPUs (Intel Xeon).", "rev-vdW-DF2 search for a saddle and its ends in our DFT code, with the learned potential PET-MAD choosing the steps, 2 runs (67 atoms): 572 to 739 s each on 16 vCPUs (Intel Xeon).", "rev-vdW-DF2 relaxation of a slab in our DFT code (64 atoms): 17 s on 16 vCPUs (AMD EPYC).", "rev-vdW-DF2 single point on a slab in our DFT code, with a search for lower electronic states, 3 runs (64 to 67 atoms): 13 to 287 s each on 16 vCPUs (AMD EPYC).", "r²SCAN+rVV10 single point on a slab in our DFT code, with a search for lower electronic states, 2 runs (64 to 67 atoms): 79 to 138 s each on 16 vCPUs (AMD EPYC, Intel Xeon).", "optB88-vdW single point on a slab in our DFT code, with a search for lower electronic states, 2 runs (64 to 67 atoms): 28 to 34 s each on 16 vCPUs (AMD EPYC, Intel Xeon).", "RPBE single point on a slab in our DFT code, with a search for lower electronic states, 2 runs (64 to 67 atoms): 27 to 31 s each on 16 vCPUs (AMD EPYC, Intel Xeon).", "searches for saddles and their ends with a learned potential, and not DFT (67 atoms): 9 s on one shared H100.", "rev-vdW-DF2 force constants of an adsorbate by finite differences in our DFT code (67 atoms): 175 s on 16 vCPUs (Intel Xeon)."]}